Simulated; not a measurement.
{"formula": "LiYbW2O8", "space_group": "P2/c", "property": "the electronic and static permittivities, Born charges and optical vibrations at Γ", "method": {"name": "the dielectric response, starting from the crystal as relaxed in HSE06+D3", "program": "Our DFT code and perhaps", "run_in": "HSE06", "as_run": ["Our DFT code calculated the response to a field by perturbation theory in HSE06, for the relaxed crystal, in its magnetic order and averaged over that order's domains."], "by_quantity": ["birefringence: HSE06, of the electrons alone, at long wavelengths; in size", "refractive index: HSE06, of the electrons alone, at long wavelengths"], "in_general": "Perturbation theory gives the electronic permittivity and, except in most magnets, the Born charges. Where it can't take the ground state's functional, another stands in. Harmonic vibrations give the ions' part. Against measurements, r²SCAN's electronic permittivity was typically 5% off (HSE06's 2%), at worst 31% high or 66% low, and the top frequency 3%. Across 120 crystals, r²SCAN's static permittivity was typically 4% off below 20, and 21% above. Our DFT code gives the electrons' response and force constants. A repeat uses VASP. Our own scripts take slopes where runs give only forces or Berry phases, impose symmetry and sum rules, find the modes, and apply Gonze and Lee's formulas."}, "structure": {"cell": {"a": 4.924, "b": 5.808, "c": 10.753, "beta": 114.58}, "sites": [["Li", "2e", 0, 0.2349, 0.25], ["Yb", "2f", 0.5, 0.8173, 0.25], ["W", "4g", 0.2656, 0.3203, 0.0155], ["O", "4g", 0.1543, 0.3928, 0.5976], ["O", "4g", 0.2258, 0.1287, 0.1345], ["O", "4g", 0.2821, 0.1319, 0.8888], ["O", "4g", 0.3453, 0.4093, 0.3878]], "relaxed_in": "HSE06+D3", "starting_structure": "a calculated one from the Materials Project"}, "values": {"electronic_permittivity": 3.95, "static_permittivity": null, "refractive_index": 1.987, "birefringence": 0.08, "lowest_optical_vibration_at_Γ_in_cm⁻¹": null, "highest_vibration_at_Γ_without_the_longitudinal_shift_in_cm⁻¹": null, "highest_vibration_at_Γ_with_the_longitudinal_shift_in_cm⁻¹": null}, "notes_on_the_results": {"notes": ["Our DFT code calculated the response to a field by perturbation theory in HSE06, for the relaxed crystal, in its magnetic order and averaged over that order's domains.", "Electronic permittivity ε∞, with the ions held: 3.86 along b, and from 3.83 to 4.15 in the plane of a and c, with a mean of 3.95. Well below the gap and above the vibrations, the mean gives a refractive index of 1.987, and the birefringence is 0.080.", "Born charges in e, as means over directions, with their range over an element's sites: Li +1.35, Yb +4.47, W +5.74, O −2.41 to −2.01.", "The run for the vibrations at Γ was stopped at our time limit, so neither they nor the static permittivity are given."]}, "run_times": {"this_calculation": ["Our DFT code, HSE06+D3 DFPT Γ-point phonons with their ground state, unfinished (48 atoms, 12 k-points, spin-polarised): 16 h on 32 vCPUs (AMD EPYC).", "Our DFT code, HSE06 single point (48 atoms, 16 k-points, spin-polarised): 2.3 h on 16 vCPUs (Intel Xeon).", "Our DFT code, HSE06 DFPT permittivity and Born charges with their ground state (48 atoms, 16 k-points, spin-polarised): 2.4 h on 32 vCPUs (AMD EPYC).", "Together these used 621 vCPU-hours."]}}